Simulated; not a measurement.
{"formula": "Ce2Zn5Pb", "space_group": "Cmcm", "property": "magnetic ground state among collinear orders", "method": {"name": "r²SCAN", "program": "dft", "known_error": "On compounds of Ce, Yb and the actinides in our tests, it told rightly whether a magnet has a net moment or is an antiferromagnet in 29 of 41, and gave moments to 30 of 43 that have no magnetic order."}, "notes": ["The moments are spins alone, and a site's is that within a sphere whose radius is about 0.4 of its atom's shortest bond.", "A label such as Ce1 counts that element's sites, in the structure's order.", "The values with spin–orbit coupling rest on a further run, with no atom moved and the spins started along c. All the others leave it out. A small change in Ce's spin doesn't show that the coupling matters little.", "The polarisation is averaged over about 0.1 eV.", "r²SCAN leaves the 4f electron of trivalent Ce at the Fermi level, which can make an insulator a metal. A partly filled 4f shell has several states in r²SCAN, and a calculation can end in one that is up to 0.1 eV per atom above the lowest.", "r²SCAN can give a metal moments that are too large, or that the real one lacks, and can choose the wrong order.", "The moment on Ce is the spin alone, without the orbital moment, which opposes the spin and is usually larger."], "caution": "Some of these results are doubtful; see the notes after them.", "values": {"magnetic_order": "ferromagnetic", "kind_of_order_is_decided_in_this_method": false, "net_moment_μB_per_formula_unit": 2.15, "magnetisation_T": 0.15, "site_moments_μB": {"Ce1": 1.06, "Ce2": 0.91}, "spin_polarisation_at_fermi_level_percent": 32, "with_spin_orbit": {"sizes_of_spin_moments_μB": {"Ce": {"from": 0.89, "to": 1.05}}, "net_spin_moment_μB_per_formula_unit": 2.11}, "without_it_on_the_same_k_points": {"sizes_of_spin_moments_μB": {"Ce": {"from": 0.91, "to": 1.06}}, "net_spin_moment_μB_per_formula_unit": 2.14}, "list_of_orders": [{"order": "spins opposed in half of the Ce1–Ce2 pairs at 4.12 Å, none of the Ce1–Ce1 pairs at 4.50 Å and all of the Ce2–Ce2 pairs at 5.28 Å", "energy_meV_per_magnetic_atom": -3.3}, {"order": "spins opposed in half of the Ce1–Ce2 pairs at 4.12 Å, all of the Ce1–Ce1 pairs at 4.50 Å and half of the Ce2–Ce2 pairs at 5.28 Å", "energy_meV_per_magnetic_atom": -3.0}, {"order": "spins opposed in half of the Ce1–Ce2 pairs at 4.12 Å, none of the Ce1–Ce1 pairs at 4.50 Å and none of the Ce2–Ce2 pairs at 5.28 Å", "energy_meV_per_magnetic_atom": -2.0}, {"order": "parallel spins", "energy_meV_per_magnetic_atom": 0}, {"order": "spins opposed in all of the Ce1–Ce2 pairs at 4.12 Å, all of the Ce1–Ce1 pairs at 4.50 Å and half of the Ce2–Ce2 pairs at 5.28 Å", "energy_meV_per_magnetic_atom": 3.6}]}, "structure": {"cell": {"a": 4.502, "b": 16.647, "c": 9.09}, "sites": [["Ce", "4a", 0, 0, 0], ["Ce", "4c", 0, 0.2062, 0.25], ["Zn", "4c", 0, 0.3921, 0.25], ["Zn", "8f", 0, 0.1857, 0.6102], ["Zn", "8f", 0, 0.3397, 0.5129], ["Pb", "4c", 0, 0.5556, 0.25]], "relaxed_in": "r²SCAN", "starting_structure": "a measured one from the Crystallography Open Database"}, "ground_state": {"method": "r²SCAN", "program": "dft", "energy_above_hull_meV_per_atom": 0}, "notes_on_the_results": {"notes": ["By their coarse meshes of k-points, the list's energies can be several meV off.", "The magnetic order is undecided, since the lowest states are too close to rank with confidence. One of them has a net moment of 0.1 μB per formula unit, and the values are for another.", "This is the lowest state found from 11 collinear starts. The list's distances and energies, per Ce, are from rougher runs with fewer k-points, on the structure relaxed from parallel spins. With the two compared states relaxed and with the full k-points, the best other state lies 3.7 meV per Ce higher. The list leaves out further states, from −0.7 up."]}}